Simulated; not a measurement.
{"material": "amorphous Hf₆₂Al₂₇La₁₁ oxide", "nominal_atomic_percent": {"Al": 9.61, "Hf": 22.06, "La": 3.91, "O": 64.41}, "how_its_cells_were_made": "The learned potential PET-MAD-S 1.6 cooled 6 melts of about 103 atoms (starting temperature 4200 to 4400 K) at 93 to 96 K/ps, with its pressure corrected to DFT's, to 45% of their starting temperature, and then to 300 K in a few ps. VASP, in r²SCAN+rVV10 without spin, then relaxed each glass's atoms and volume at 0 K. Springs kept the hot anions from pairing. So fast a quench leaves more disorder than a real glass has, and the composition may really crystallise or unmix.", "cells": 6, "density": {"method": "The volume that VASP's r²SCAN+rVV10 gave after the learned potential's quench.", "known_error": "It was 4% from the measured density (root mean square) in 45 oxide glasses and dense films.", "g_per_cm3": 7.69}, "thermal_conductivity": {"method": "Calculated by the harmonic theory of Allen and Feldman, in r²SCAN+rVV10 without spin, by our plane-wave PAW DFT code. That relaxed each cell's atoms again at its volume, to 0.003 eV/Å, and found its force constants by perturbation theory, at 500 eV and Γ. They were interpolated to 4×4×4 wavevectors, with the long-ranged forces of the Born charges. A mode's diffusivity sums its couplings to the others by the heat flux, and we gave that sum's delta function a Gaussian's standard deviation of 1.1 to 1.2 meV, which is four spacings of the lower half of the modes. The modes have Bose–Einstein statistics, and the structure is frozen at every temperature. Anharmonicity, the long free paths of sound waves, any electrons' heat and a film's interfaces are left out.", "known_error": "It usually reads low, and it failed its check on films. For about 55 bulk oxide glasses at room temperature, it gave a median 0.8 of the measured value, and 0.65 to 1.1 for eight in ten. About a quarter of those were measured as diffusivities, which we multiplied by our own heat capacities. For 19 oxide and nitride films the median was 0.8 too, but that range was 0.5 to 1.6, and it predicted the changes between one laboratory's films no better than assuming none. In–Zn and In–Ga–Zn oxides read 0.45 to 0.75, and no oxide of Hf or Zr could be checked. Other temperatures are nearly unchecked, and the cold values can be much lower still, as Si₃N₄'s was at 100 K.", "numerical_tests": "In tests on three to fourteen oxide cells each, other k-points, a higher cutoff or HSE06 moved the value at 300 K by under 2%. Twice the atoms moved Al₂O₃'s by 2%, and SiO₂'s by −1 ± 8%. VASP's force constants, with our own sum, agreed within 3% in two cells.", "cautions": ["Some of these results are doubtful; see the notes after them."], "at_300_k_w_per_m_k": 0.813, "its_standard_error_over_the_cells": 0.01, "by_cell_at_300_k_w_per_m_k": {"1": 0.812, "2": 0.814, "3": 0.851, "4": 0.811, "5": 0.753, "6": 0.835}, "thermal_diffusivity_at_300_k_mm2_per_s": 0.331, "by_temperature_w_per_m_k": {"100 K": 0.379, "150 K": 0.534, "200 K": 0.656, "250 K": 0.747, "300 K": 0.813, "400 K": 0.897, "500 K": 0.944, "600 K": 0.973}, "notes_on_the_results": {"cautions": ["In cell 6, some interpolated modes away from Γ are imaginary, and are left out."]}}, "minimum_thermal_conductivity": {"method": "Cahill and Pohl's formula, for comparison, with the speeds of sound from Voigt's averages of VASP's r²SCAN+rVV10 elastic constants. For those a learned potential proposed how the ions follow a strain.", "known_error": "For about 75 oxides and nitrides, the value at 300 K was a median 1.0 times the measured one, and 0.7 to 1.6 for eight in ten. Such cells' Young's moduli average about a fifth under the measured ones, so the speeds are probably a tenth low.", "longitudinal_and_transverse_speeds_km_per_s": [5.0, 2.66], "at_300_k_w_per_m_k": 0.95, "at_high_temperature_w_per_m_k": 1.1}, "thermodynamics": {"method": "Our harmonic sums over the same r²SCAN+rVV10 modes of our DFT code, at constant volume.", "known_error": "They weren't checked against measurements. They leave out anharmonicity, expansion, the glass transition and the configurational entropy.", "heat_capacity_j_per_g_k": {"100 K": 0.129, "150 K": 0.195, "200 K": 0.248, "250 K": 0.289, "300 K": 0.32, "400 K": 0.359, "500 K": 0.382, "600 K": 0.396}, "vibrational_entropy_at_300_k_j_per_k_and_mole_of_atoms": 19.2, "zero_point_energy_mev_per_atom": 71.5}, "vibrations": {"method": "Our sums over the same harmonic r²SCAN+rVV10 modes and Allen–Feldman diffusivities of our DFT code, with the cells pooled. A participation ratio is 1 where all atoms share a mode's energy equally.", "known_error": "They weren't checked against measurements. In four cells of various glasses, VASP's wavenumbers agreed within about 5 cm⁻¹ (root mean square). So small a cell describes the lowest band poorly, and overstates a localised mode's participation ratio.", "columns": ["per cent of the modes", "their mean diffusivity in mm²/s", "per cent of the conductivity at 300 K", "their mean participation ratio at Γ", "per cent of the infrared intensity at Γ, by the Born charges of every cell"], "by_wavenumber_per_cm": {"0 to 50": [1.6, 0.909, 5.9, 0.13, 0.1], "50 to 100": [7.6, 0.46, 14.1, 0.2, 0.8], "100 to 150": [9.5, 0.365, 13.8, 0.24, 1.7], "150 to 200": [8.3, 0.304, 9.7, 0.31, 3.3], "200 to 250": [7.4, 0.26, 7.1, 0.37, 5.7], "250 to 300": [6.8, 0.288, 7.0, 0.37, 10.3], "300 to 350": [6.9, 0.317, 7.4, 0.37, 9.8], "350 to 400": [7.1, 0.315, 7.0, 0.36, 11.2], "400 to 450": [6.9, 0.316, 6.4, 0.35, 10.8], "450 to 500": [6.7, 0.3, 5.5, 0.35, 10.6], "500 to 550": [6.3, 0.294, 4.6, 0.32, 7.5], "550 to 600": [5.6, 0.294, 3.7, 0.31, 7.9], "600 to 650": [4.4, 0.29, 2.6, 0.29, 5.8], "650 to 700": [3.8, 0.297, 2.1, 0.26, 4.0], "700 to 750": [3.7, 0.263, 1.6, 0.23, 2.6], "750 to 800": [3.3, 0.193, 0.9, 0.18, 3.0], "800 to 850": [2.4, 0.143, 0.4, 0.12, 2.4], "850 to 900": [1.3, 0.116, 0.2, 0.06, 1.6], "900 to 950": [0.5, 0.075, 0.0, 0.03, 0.7], "950 to 1000": [0.1, 0.041, 0.0, 0.02, 0.3]}}, "dielectric_response": {"method": "Perturbation theory in r²SCAN+rVV10 by our DFT code, on a shifted 2×2×2 mesh, with the ions' part from the harmonic modes at Γ. One soft mode can dominate that part in a cell, so these are medians over every cell.", "known_error": "These weren't themselves checked against measurements. In 356 oxide cells both constants were a median 2% above those of a method in VASP, whose static constant erred by about 25% against measured oxides. That one was 1.6 to 1.8 times too high for five of nine films with much La or Zr, and only 0.4 to 0.6 of the four highest measured constants, those of Nb₂O₅, SrTa₂O₆, LaLuO₃ and a bismuth borate.", "electronic_dielectric_constant": 3.99, "static_dielectric_constant": 17.1, "mean_born_charges_e": {"Al": 2.97, "Hf": 4.79, "La": 4.23, "O": -2.34}}, "run_times": ["r²SCAN+rVV10 relaxation, perturbation theory with a field and Allen–Feldman sums in our DFT code, 6 runs (101 to 104 atoms): 682 to 884 s each on 16 vCPUs (AMD EPYC)."]}